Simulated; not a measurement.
{"formula": "MgTi4InC2", "space_group": "P-6m2", "property": "plasma frequency and Fermi velocity", "method": {"name": "r²SCAN", "program": "The DFT code and BoltzTraP2 26.3.1", "known_error": "In our tests on 28 metals, its plasma frequencies missed the measured ones by 13% in the median and were mostly too high, most of all in the magnets Fe and FeSn, at 1.7 and 2.6 times the measured."}, "notes": ["BoltzTraP2 interpolated the bands from 340 irreducible k-points. The sums over the Fermi surface are at 300 K, without spin–orbit coupling. The plasma frequency is Drude's, unscreened. All electrons are taken to have one mean free path λ, which isn't calculated. Correlations that make electrons heavier are left out."], "values": {"plasma_frequency_eV": 3.65, "rms_fermi_velocity_1e5_m_per_s": 4.4, "resistivity_times_mean_free_path_1e-16_ohm_m2": 17.2, "lowest_plasma_frequency_eV": 1.62, "highest_plasma_frequency_eV": 4.32, "resistivity_times_mean_free_path_along_best_axis_1e-16_ohm_m2": 12.5, "resistivity_times_mean_free_path_along_worst_axis_1e-16_ohm_m2": 66.2}, "structure": {"cell": {"a": 3.111, "c": 14.558}, "sites": [["Mg", "1a", 0, 0, 0], ["Ti", "2g", 0, 0, 0.3327], ["Ti", "2h", "1/3", "2/3", 0.1793], ["In", "1d", "1/3", "2/3", 0.5], ["C", "2i", "2/3", "1/3", 0.2562]], "relaxed_in": "r²SCAN", "starting_structure": "a calculated one from the Open Quantum Materials Database"}, "ground_state": {"method": "r²SCAN", "program": "dft", "energy_above_hull_meV_per_atom": 21, "magnetic_order": "none"}, "notes_on_the_results": {"notes": ["The plasma frequency is 4.32 eV in the ab plane and 1.62 along c, with a root mean square of 3.65. On their own k-mesh, these sums have 0.40 states per eV and atom at the Fermi level.", "The resistivity times λ is 12.5 × 10⁻¹⁶ Ω m² in the ab plane and 66.2 along c, with a harmonic mean of 17.2."]}, "run_times": {"this_property": ["r²SCAN single point with band energies, 2 runs (8 atoms, 507 k-points): 21 s (bands at 81 k-points) and 27 s (bands at 144 k-points) on 4 vCPUs (AMD EPYC).", "r²SCAN single point with band energies, 3 runs (8 atoms, 507 k-points): from 13 s to 16 s (both of those: bands at 320 k-points) on 16 vCPUs (AMD EPYC), summing to 42 s.", "BoltzTraP2, band interpolation and Boltzmann transport, 3 runs (8 atoms, 5 bands): from 6 s (81 irreducible k-points) to 7 s (340 irreducible k-points) on 4 vCPUs (AMD EPYC), summing to 19 s.", "Together these used 16 vCPU-minutes."]}}